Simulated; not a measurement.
{"formula": "ZnSiP2", "space_group": "I-42d", "property": "the elastic constants, and the bulk, shear and Young's moduli", "method": {"name": "small strains, starting from the crystal as relaxed in PBE+D3", "program": "our DFT code", "run_in": "PBE+D3", "as_run": ["Our DFT code strained the relaxed crystal, in PBE+D3."], "in_general": "The cell is strained slightly along each independent direction, its atoms are relaxed, and the elastic constants are read from the stresses, in the ground state's own method and magnetic order. The moduli are Hill's means for a dense polycrystal at 0 K. They say how a perfect crystal gives at first, and nothing of when it yields or breaks. Our DFT code, VASP or ABINIT gives the forces and stresses, and our own scripts fit the constants to them. Outside our DFT code they also relax the atoms, and they correct VASP's stress for its cutoff."}, "notes": ["Our DFT code strained the relaxed crystal, in PBE+D3."], "values": {"bulk_modulus_in_GPa": 93, "shear_modulus_in_GPa": 55, "Young's_modulus_in_GPa": 139}, "structure": {"cell": {"a": 5.353, "c": 10.416}, "sites": [["Zn", "4a", 0, 0, 0], ["Si", "4b", 0, 0, 0.5], ["P", "8d", 0.2662, 0.25, 0.125]], "relaxed_in": "PBE+D3", "starting_structure": "a calculated one from the Open Quantum Materials Database"}, "notes_on_the_results": {"notes": ["Elastic constants in GPa (atoms relaxed under strains of about 1%, x along a and y in the plane of a and b): C₁₁ = 144, C₁₂ = 64.4, C₁₃ = 69.2, C₃₃ = 141, C₄₄ = 72.7, C₆₆ = 70.8.", "A polycrystal, by Hill's mean: bulk modulus 92.7 GPa, shear modulus 55.5 GPa, Young's modulus 139 GPa, Poisson's ratio 0.25."]}, "run_times": {"this_calculation": ["Our DFT code, PBE+D3 relaxation in a fixed cell for the elastic constants, 4 runs (8 atoms, 147 k-points, 5 steps): 15 to 21 s each on 4 vCPUs (AMD EPYC), summing to 68 s."]}}